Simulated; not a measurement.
{"formula": "BaHfN2", "space_group": "P4/nmm", "property": "point defect", "of": {"defect": "interstitial Hf"}, "method": {"name": "r²SCAN supercell at one k-point, searched from several starting structures in PBEsol, relaxed in VASP, given its energies by single points in our DFT code, corrected for its size, and set against HSE06's band edges", "program": "VASP 6.6.1 for the supercells' structures, with our DFT code for their energies, our DFT code for the band edges and the permittivity, and pydefect 0.10.1 for the correction", "known_error": "This sort of defect wasn't checked systematically, but donors' levels deeper than 0.1 eV were 0.4 eV from measured ones on average, and anion vacancies' 0.6 eV; formation energies were 0.5 eV off for Schottky and Frenkel pairs, nearly all in halides, and a like calculation of neutral oxygen vacancies was 0.8 eV off. All those tests but the oxygen vacancies' had VASP's energies for the supercells, and not our DFT code's. The cells weren't relaxed again in our DFT code, which would usually change the energies only slightly."}, "notes": ["Charges from +4 to +2 were calculated, in a supercell of 64 atoms whose images lie 11.7 Å apart. There, at one mean-value k-point, away from Γ, VASP relaxed eight defect structures with PBEsol, and then, with r²SCAN, the best at each charge that the defect held. A relaxation stops, often at its first step in the second functional, once it is predicted to gain under 4 meV more in the first or 8 meV in the second, and that gain is counted. One that runs out of steps may have up to 50 meV left. The size correction (after Kumagai and Oba) uses a static permittivity of 20 to 31 by axis.", "The remaining notes are on the crystal's structure and ground state.", "The gap in r²SCAN is typically 20 to 30% too narrow, by our tests."], "caution": "Some of these results are doubtful; see the notes after them.", "structure": {"origin_choice": 2, "cell": {"a": 4.132, "c": 8.394}, "sites": [["Ba", "2c", 0.25, 0.25, 0.3486], ["Hf", "2c", 0.25, 0.25, 0.9145], ["N", "2a", 0.75, 0.25, 0], ["N", "2c", 0.25, 0.25, 0.679]], "relaxed_in": "r²SCAN", "starting_structure": "a calculated one from the Materials Project"}, "values": {"host_band_gap_eV": 2.29, "stable_charges": [4, 3, 2, 1, 0], "further_charges_may_be_stable": true, "transition_levels": [{"charges": "+4/+3", "above_valence_band_eV": 2.19, "below_conduction_band_eV": 0.1, "kind": "shallow donor"}, {"charges": "+3/+2", "above_valence_band_eV": 2.23, "below_conduction_band_eV": 0.06, "kind": "shallow donor"}, {"charges": "+2/+1", "above_valence_band_eV": 2.26, "below_conduction_band_eV": 0.02, "kind": "shallow donor"}, {"charges": "+1/0", "above_valence_band_eV": 2.28, "below_conduction_band_eV": 0.01, "kind": "shallow donor"}], "formation_energy_with_fermi_level_at_valence_band_top_eV": {"+4": -3.76, "+3": -1.57, "+2": 0.66, "+1": 2.93, "0": 5.21}, "formation_energy_with_fermi_level_in_mid_gap_eV": 0.82, "growth_for_these_energies": {"favours_the_defect": "most", "chemical_potentials_from_elements_at_0_K_eV": {"Hf": -1.37}, "in_equilibrium_with": ["elemental Ba", "solid HfN from OQMD"]}, "opposite_growth": {"chemical_potentials_from_elements_at_0_K_eV": {"Hf": -3.86}, "in_equilibrium_with": ["N₂ gas at 1000 K and 1 bar", "solid Ba₅Hf₂N₆ (structure by analogy)"], "adds_to_formation_energy_eV": 2.49}}, "ground_state": {"method": "r²SCAN", "program": "our DFT code", "energy_above_hull_meV_per_atom": 0, "magnetic_order": "none"}, "notes_on_the_results": {"notes": ["Aligned by the mean electrostatic potential, HSE06's valence-band top lies 0.46 eV below r²SCAN's, and its conduction-band bottom 0.12 eV above r²SCAN's, whose gap is 1.70 eV with the supercell's settings. These values leave out spin–orbit coupling, which narrows the ground state's gap by 0.07 eV. Unless it is said below, a deep level stays put while those edges move, so its depth changes by that edge's shift.", "The formation energies and levels are from single points in our DFT code with r²SCAN, at the same k-point, on the structures that VASP relaxed: the perfect cell's and the defect's at charges of +4, +3 and +2. The elements' energies are our DFT code's too, as the chemical potentials are. The structures, the spins, the orbitals that decide which states count and the band masses are VASP's. So are r²SCAN's own gap and band edges above.", "The level (+4/+3) is shallow: no deeper state of its electron was found by a search that began in PBEsol, and a hydrogen-like model with a calculated band mass of 0.33 free-electron masses binds it by roughly 0.097 eV. The level (+3/+2) is shallow: no deeper state of its electron was found by a search that began in PBEsol, and a hydrogen-like model with a calculated band mass of 0.33 free-electron masses binds it by roughly 0.055 eV. The level (+2/+1) is shallow: no supercell had that charge, and a hydrogen-like model with a calculated band mass of 0.33 free-electron masses binds it by roughly 0.024 eV. The level (+1/0) is shallow: no supercell had that charge, and a hydrogen-like model with a calculated band mass of 0.33 free-electron masses binds it by under 0.01 eV.", "At a charge of +4, it has 4 N at 2.09 Å.", "From its element at 0 K, whatever else that would form, it costs 1.37 eV less.", "Where Hf has a partly filled d or f shell, its levels are less sure, since r²SCAN misplaces such a shell. No run was made at a charge of +1 and 0, so a deeper state there isn't ruled out. No run was made at a negative charge, since the search stops where PBEsol shows no level of the defect's own for more electrons, so such a state isn't ruled out.", "N₂ is taken as no richer than at 1000 K and 1 bar, and all else is at 0 K. With the Fermi level less than 0.94 eV above the valence-band top its energy is below zero, so it would form until it had pushed the Fermi level back.", "The size correction reaches 1.8 eV, so the energy at a charge of +4 is less sure. Only its likeliest places were calculated, so a lower one may have been missed. Only the nearest neighbours are listed, so longer bonds may be left out."]}, "run_times": {"this_property": ["Our DFT code, r²SCAN single point, 5 runs: from 10 s (8 atoms, 64 k-points) to 75 s (65 atoms, 1 k-point, spin-polarised, charged cell) on 4 vCPUs (Intel Xeon), summing to 3.3 min.", "Our DFT code, HSE06 single point with band energies (8 atoms, 64 k-points, bands at 1 k-point): 25 s on 16 vCPUs (AMD EPYC).", "Our DFT code, r²SCAN single point with band energies (8 atoms, 128 k-points, bands at 4 k-points): 8 s on 4 vCPUs (AMD EPYC).", "Our DFT code, r²SCAN DFPT Γ-point phonons, permittivity and Born charges with their ground state (8 atoms, 100 k-points, further k-points of its own for the field's response): 25 s on 16 vCPUs (AMD EPYC).", "pydefect, finite-size charge corrections, 11 runs: 2 s each on 4 vCPUs (Intel Xeon), summing to 22 s.", "Its runs, timed or not, include those on the perfect crystal, and any on an element, but not those behind its hull of competing phases."]}}